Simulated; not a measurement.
{"formula": "Tl6SBr4", "space_group": "P4/mnc", "property": "spin–orbit splittings at the band edges", "method": {"name": "r²SCAN with spin–orbit coupling", "program": "dft", "known_error": "In our tests on 11 semiconductors with no atom heavier than tellurium, r²SCAN's split-off energies were typically 5% under the measured ones (in Carrier and Wei, arXiv:cond-mat/0403409), while its gaps are usually too narrow, and its spin splittings have had only one test against measurement (Sakano et al., arXiv:1205.3005)."}, "notes": ["The bands, and so the gap, were made self-consistent with spin–orbit coupling, with no atom moved.", "The crystal has an inversion, which with time reversal keeps every level twofold, so no band's spins are split.", "The remaining notes are on the crystal's structure and ground state.", "Without spin–orbit coupling, the gap in r²SCAN+rVV10 of a halide of Tl or Pb is typically about 10% too narrow.", "With spin–orbit coupling a gap in r²SCAN+rVV10 is usually too narrow, so it needn't be nearer the real one than the gap without."], "structure": {"cell": {"a": 8.625, "c": 9.327}, "sites": [["Tl", "4e", 0, 0, 0.3053], ["Tl", "8h", 0.1152, 0.3219, 0], ["S", "2a", 0, 0, 0], ["Br", "8g", 0.1628, 0.6628, 0.25]], "relaxed_in": "r²SCAN+rVV10", "starting_structure": "a calculated one from the Materials Project"}, "values": {"r²SCAN_gap_without_the_coupling_eV": 1.86, "r²SCAN_gap_with_the_coupling_eV": 1.62, "valence_top_at": "Γ", "conduction_bottom_at": "Γ", "valence_spin_splitting_meV": 0, "valence_spin_splitting_coefficient_α_eV_Å": 0, "conduction_spin_splitting_meV": 0, "conduction_spin_splitting_coefficient_α_eV_Å": 0}, "ground_state": {"method": "r²SCAN+rVV10", "program": "dft", "energy_above_hull_meV_per_atom": 0, "magnetic_order": "none"}, "notes_on_the_results": {"notes": ["Without the coupling, neither edge is a threefold level that lies clear of the other bands, so no split-off energy is given."]}, "run_times": {"this_property": ["r²SCAN single point, 2 runs (22 atoms): 14 s (3×3×3 k-mesh) and 29 s (54 k-points) on 4 vCPUs (AMD EPYC).", "r²SCAN single point with band energies (22 atoms, 3×3×3 k-mesh, bands at 52 k-points): 23 s on 16 vCPUs (AMD EPYC).", "r²SCAN single point with band energies (22 atoms, 3×3×3 k-mesh, bands at 5 k-points): 18 s on 4 vCPUs (AMD EPYC).", "r²SCAN+SOC single point with band energies (22 atoms, 3×3×3 k-mesh, with a search for the band edges over many further k-points): 30 s on 16 vCPUs (AMD EPYC).", "Together these used 18 vCPU-minutes."]}}